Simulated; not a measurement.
{"formula": "AgGaSeS", "space_group": "I2_12_12_1", "property": "Seebeck coefficient against doping and temperature", "of": {"carriers": "electrons"}, "method": {"name": "Boltzmann equation at a constant relaxation time, on HSE06's bands with spin–orbit coupling, as our own script fitted them to its levels and r²SCAN's", "program": "The DFT code and BoltzTraP2 26.3.1"}, "notes": ["BoltzTraP2 interpolated the bands from 199 k-points that symmetry leaves distinct, and misses further points near the edges by about 2 meV.", "Each mass is that of one parabolic band with as many electrons and the same conductivity or Seebeck coefficient.", "The values without an axis are for grains of all orientations side by side.", "While one sign of carrier conducts, the coefficient depends on how the relaxation time changes with energy, and not on its length. The second set of values has scattering in proportion to the density of states, which in doped crystals missed measurements by more, nearly always falling short, and sometimes had the wrong sign.", "The highest power factor is sought among the dopings of 10¹⁷ to 10²¹ per cm³ that give the coefficient the carriers' own sign, and leave the Fermi level within 0.5 eV of the gap.", "Doping only moves the Fermi level in the static crystal's bands, which is crude at 10²¹ per cm³. Phonon drag and polarons are left out, and whether the crystal can be so doped or so heated isn't calculated.", "The remaining notes are on the crystal's structure and ground state.", "r²SCAN puts Cu's and Ag's filled d levels too high, so such a compound's gap is typically 0.6 to 1.1 eV too narrow, and can close."], "caution": "Some of these results are doubtful; see the notes after them.", "values": {"net_doping_per_cm3": [1e+18, 1e+19, 1e+20, 1e+21], "seebeck_coefficient_microvolt_per_K": {"300 K": [-260, -98, -26, null], "600 K": [-350, -167, -52, null], "900 K": [-405, -216, -77, null]}, "seebeck_coefficient_with_scattering_by_density_of_states_microvolt_per_K": {"300 K": [-210, -63, -8, null], "600 K": [-295, -118, -17, null], "900 K": [-346, -160, -29, null]}, "seebeck_coefficient_by_axis_microvolt_per_K": {"a": {"300 K": [-259, -98, -26, null], "600 K": [-349, -166, -52, null], "900 K": [-405, -216, -76, null]}, "b": {"300 K": [-260, -98, -26, null], "600 K": [-350, -167, -52, null], "900 K": [-406, -216, -77, null]}, "c": {"300 K": [-259, -97, -26, null], "600 K": [-349, -166, -52, null], "900 K": [-405, -216, -77, null]}}, "conductivity_over_relaxation_time_1e18_per_ohm_m_s": {"300 K": [0.17, 1.6, 12, null], "600 K": [0.16, 1.5, 12, null], "900 K": [0.15, 1.4, 11, null]}, "conductivity_over_relaxation_time_by_axis_1e18_per_ohm_m_s": {"a": {"300 K": [0.17, 1.6, 12, null], "600 K": [0.16, 1.5, 12, null], "900 K": [0.15, 1.4, 11, null]}, "b": {"300 K": [0.16, 1.5, 12, null], "600 K": [0.15, 1.5, 11, null], "900 K": [0.14, 1.4, 11, null]}, "c": {"300 K": [0.17, 1.6, 12, null], "600 K": [0.16, 1.6, 12, null], "900 K": [0.15, 1.5, 12, null]}}, "fermi_level_above_the_conduction_band_bottom_eV": {"300 K": [-0.01, 0.1, 0.41, null], "600 K": [-0.08, 0.07, 0.4, null], "900 K": [-0.17, 0.03, 0.38, null]}, "conductivity_mass_in_electron_masses": {"300 K": [0.17, 0.18, 0.24, null], "600 K": [0.18, 0.19, 0.24, null], "900 K": [0.19, 0.2, 0.25, null]}, "seebeck_mass_in_electron_masses": {"300 K": [0.16, 0.16, 0.19, null], "600 K": [0.16, 0.17, 0.19, null], "900 K": [0.17, 0.17, 0.19, null]}, "highest_power_factor_over_relaxation_time_1e10_W_per_m_K2_s": {"300 K": 1.6, "600 K": 4.3, "900 K": 7.7}, "doping_at_that_power_factor_per_cm3": {"300 K": 6e+18, "600 K": 2e+19, "900 K": 3e+19}, "seebeck_coefficient_at_that_power_factor_microvolt_per_K": {"300 K": -132, "600 K": -138, "900 K": -138}, "gap_of_these_bands_eV": 1.83}, "structure": {"cell": {"a": 5.767, "b": 5.989, "c": 10.694}, "sites": [["Ag", "4c", 0, 0.25, 0.1056], ["Ga", "4c", 0, 0.25, 0.6229], ["Se", "4a", 0.2736, 0, 0.25], ["S", "4b", 0.25, 0.5467, 0]], "relaxed_in": "r²SCAN", "starting_structure": "a calculated one from the Open Quantum Materials Database"}, "ground_state": {"method": "r²SCAN", "program": "dft", "energy_above_hull_meV_per_atom": 4, "magnetic_order": "none"}, "notes_on_the_results": {"notes": ["The bands are r²SCAN's, corrected by a fit to HSE06's own levels at 38 k-points. Near the edges the fit misses a point that is left out of it by about 3 meV, on average.", "The bands have a gap of 1.83 eV, against a gap of 1.23 eV in r²SCAN with spin–orbit coupling.", "Within 0.3 eV of their bottom, the conduction bands have minima at Γ (one valley).", "A null Seebeck coefficient at one doping is where the Fermi level would lie over 0.5 eV beyond the gap, which wasn't calculated."], "on_the_method": {"known_error": "In our only tests with gaps over 1 eV in r²SCAN, on three oxides and TiCoSb, whose gaps reach 2.2 eV, it fell short of all 14 measured coefficients, typically by a third."}}, "run_times": {"this_property": ["r²SCAN+SOC single point with band energies, 3 runs (8 atoms, 72 k-points): from 20 s (bands at 48 k-points) to 48 s (bands at 134 k-points) on 16 vCPUs (AMD EPYC), summing to 97 s.", "r²SCAN+SOC single point with band energies, 3 runs (8 atoms, 72 k-points): from 28 s (bands at 4 k-points) to 31 s (bands at 8 k-points) on 4 vCPUs (AMD EPYC), summing to 89 s.", "Gaussian-process model of a hybrid's correction to the bands, 3 runs: 2 to 3 s each on 4 vCPUs (Intel Xeon), summing to 7 s.", "HSE06+SOC single point with band energies, 2 runs (8 atoms, 3×3×3 k-mesh, light settings): 2.5 min (bands at 12 k-points) and 3.6 min (bands at 18 k-points) on 16 vCPUs (AMD EPYC).", "BoltzTraP2, band interpolation and Boltzmann transport (8 atoms, 10 bands, 199 irreducible k-points): 20 s on 4 vCPUs (Intel Xeon).", "BoltzTraP2, band interpolation and search for valleys (8 atoms, 10 bands, 199 irreducible k-points): 16 s on 4 vCPUs (Intel Xeon).", "Together these used 2.2 vCPU-hours."]}}